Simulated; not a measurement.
{"formula": "KSb", "space_group": "P2_1/c", "property": "relaxed structure and ground state", "method": {"name": "optB86b-vdW", "program": "VASP 6.6.1", "in_general": "The crystal is relaxed with density functional theory in VASP, a plane-wave PAW code, using optB86b-vdW, a nonlocal van der Waals functional, with spin. DFT starts from a learned potential's guess (PET-MAD or PET-OMat) where that lies near the starting structure, and from the starting structure too where the guess goes far. A few collinear magnetic orders are tried wherever a moment survives, and the relaxation keeps the starting symmetry unless such an order lowers it. All this is at 0 K, for perfectly ordered crystals, without zero-point energy, spin–orbit coupling or a Hubbard U. VASP gives the energies, forces and stresses, and our own optimiser moves the atoms and the cell, with the stress corrected for the finite cutoff."}, "values": {"volume_Å3_per_atom": 37.49, "density_g_per_cm3": 3.56, "formation_energy_eV_per_atom": -0.477, "band_gap_eV": 0.72, "least_direct_gap_eV": 0.74, "magnetic_order": "none"}, "structure": {"cell": {"a": 7.134, "b": 6.957, "c": 13.329, "beta": 114.95}, "sites": [["K", "4e", 0.2219, 0.0987, 0.3309], ["K", "4e", 0.2403, 0.6676, 0.534], ["Sb", "4e", 0.3151, 0.1677, 0.6203], ["Sb", "4e", 0.3194, 0.5991, 0.2879]], "relaxed_in": "optB86b-vdW", "starting_structure": "a measured one from the Crystallography Open Database", "before_relaxation": {"space_group": "P2_1/c", "cell": {"a": 7.156, "b": 6.917, "c": 13.355, "beta": 115.17}, "sites": [["K", "4e", 0.2189, 0.101, 0.3318], ["K", "4e", 0.2395, 0.6668, 0.5317], ["Sb", "4e", 0.3191, 0.1662, 0.6231], ["Sb", "4e", 0.3222, 0.6009, 0.2865]]}}, "measured": ["Measured at an unlisted temperature: a = 7.156 Å, b = 6.917 Å, c = 13.355 Å and β = 115.17° (Zeitschrift für Kristallographie 155, 307, 1981; COD 8103558). The relaxed volume is 0.2% larger. In the measured cell, the relaxed fractional coordinates put every atom within 0.04 Å of its measured place."], "notes_on_the_results": {"notes": ["Relaxed KSb: space group P2_1/c, 16 atoms in the primitive cell, 37.49 Å³ per atom, 3.56 g/cm³", "Neighbours: K1 has 6 Sb at 3.50 to 3.66 Å and 2 K at 3.84 and 4.00 Å [1 more Sb at 4.19 Å]. K2 has 6 Sb at 3.56 to 3.79 Å and 3 K (1 at 3.84, 1 at 3.92 and 1 at 4.00 Å) [1 more Sb at 4.36 Å]. Sb1 has 2 Sb at 2.87 and 2.90 Å (109° apart) and 6 K at 3.54 to 3.79 Å [1 more K at 4.36 Å]. Sb2 has 2 Sb at 2.87 and 2.90 Å (114° apart) and 6 K at 3.50 to 3.64 Å [1 more K at 4.19 Å].", "Formation energy: −0.477 eV per atom, from bcc K (space group Im-3m) and rhombohedral Sb (space group R-3m).", "Magnetism: no moments survive from a start with parallel spins.", "Band gap (optB86b-vdW): 0.72 eV, indirect, from a point near k = (0.13, 0, 0.3) to a point near k = (0.25, 0, −0.06). At their nearest, the two edges' k-points lie 0.17 Å⁻¹ apart. The least direct gap is 0.74 eV, at a point near k = (0.23, 0, −0.02). Here k is in the reciprocal axes of the conventional cell."]}, "run_times": {"this_calculation": ["VASP, optB86b-vdW single point (16 atoms, 12 k-points, spin-polarised, light settings): 82 s on 32 vCPUs (Intel Xeon).", "The learned potential PET-OMat, finite-difference Hessian to precondition DFT's relaxation, 2 runs (16 atoms): 13 to 15 s each on 4 vCPUs (AMD EPYC).", "VASP, optB86b-vdW relaxation, 2 runs (16 atoms): 6.7 min (36 k-points, 3 steps) and 10 min (18 k-points, 7 steps) on 32 vCPUs (Intel Xeon).", "VASP, optB86b-vdW single point with band energies (16 atoms, 36 k-points, bands at 146 k-points): 12 min on 32 vCPUs (AMD EPYC).", "Together these used 16 vCPU-hours."]}}